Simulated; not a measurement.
{"material": "YPt₂ on Si(001)", "family": "metallic compounds on silicon and germanium", "design": {"semiconductor": "Si", "face": "(001)", "contact": "YPt2"}, "name": "YPt₂ on Si(001)", "semiconductor": "Si", "semiconductor_face": "(001)", "contact": "YPt2", "contact_structure": "relaxed from COD 2310882", "contact_space_group": "Fd-3m", "spin": "none, so any magnetic order is left out", "terminating_element": null, "segregated_element": null, "method": "Periodic cells of alternating semiconductor and contact, each with two interfaces and its own orientation of the contact, which takes the strain. The learned potential PET-MAD chose each cell's endings and arrangement. Our DFT code then relaxed all but the semiconductor's middle in r²SCAN (PAW, 480 eV). A barrier joins r²SCAN's Fermi level to the bulk's HSE06 band edges through the electrostatic potential in that middle, with spin–orbit coupling in the valence edge. It and the interface energy are means of the cell's two interfaces. The interface energy is against the bulk semiconductor and the strained contact, whose strain energy is the learned potential's, at the chemical potentials given, which are in the middle of any range that is left free, and against the pure element for any added atoms. That with no reservoir has each cell at the potentials that favour it least, of those that the two crystals allow. A relaxation has settled once its forces are under 0.12 eV/Å and the next step promises under 0.03 eV, or once they are under 0.35 eV/Å and two steps have gained under 0.03 eV.", "check_against_measurements": {"summary": "This method failed its comparison with measurements on such contacts. Against published barriers of 12 compound contacts on Si and Ge, half of them sputtered nitrides and most with one reading, it was 0.30 eV off (root mean square). The difference between two contacts was 0.36 eV off, which is worse than the 0.26 eV of predicting none, and had the right sign in only 7 of 18 pairs that differ by 0.2 eV or more. Three of the nitrides, including the worst miss, had an amorphous layer at the interface, which the calculation lacks, but it fails without them too. SiGe and interface energies are unchecked. So these values are this method's, and aren't known to be a real contact's.", "properties": {}}, "notes": ["every interface is clean and at 0 K; the search lets the outer 3 to 4 Å of each crystal mix, which for a reactive metal can take up most or all of the contact, as that may be only 11 Å thick", "the search is short and can miss the lowest arrangement, and the barriers have no image lowering or band bending", "the k-mesh is shifted to leave out the zone's centre, so states at a band's very edge aren't sampled; a negative barrier means that the Fermi level lies in the band, and its size is rough", "VASP supplied the band edges' small steps from the k-mesh to the true extrema, and the spin–orbit shift"], "caution": "Some of these results are doubtful; see the notes after them.", "electron_barrier_eV": 0.5, "hole_barrier_eV": 0.62, "hse06_band_gap_eV": 1.12, "interface_energy_J_per_m2": 0.11, "interface_energy_with_no_reservoir_J_per_m2": 0.17, "values_are": "means over the cells", "cells_without_a_result": 0, "barrier_standard_error_eV": 0.1, "barrier_standard_error_is": "from the 0.14 eV by which such a contact's cells usually scatter", "chemical_potentials_against_the_elements_eV": {"Si": 0.0, "Y": -1.78, "Pt": -0.89}, "cells": [{"contact_face": "(100)", "contact_strains_percent": [0.6, 0.6], "area_angstrom2": 59.2, "formula": "Pt27Si72Y13", "electron_barrier_eV": 0.51, "hole_barrier_eV": 0.6, "interface_energy_J_per_m2": -0.03, "rough_electron_barriers_at_the_semiconductors_upper_and_lower_faces_from_the_field_in_its_middle_eV": [0.6, 0.43], "k_mesh": [4, 4, 1], "largest_force_eV_per_angstrom": 0.087, "relaxation_settled": true, "thickest_mixed_layer_angstrom": 1.6, "contact_atoms": 40, "contact_atoms_over_3.6_angstrom_from_the_semiconductors": 16, "structure_from_the_learned_potential": {"lattice_angstrom": [[7.693, 0.0, 0.0], [0.0, 7.693, 0.0], [-3.647, -2.015, 36.66]], "species": ["Y", "Y", "Pt", "Pt", "Pt", "Pt", "Y", "Y", "Si", "Si", "Si", "Pt", "Pt", "Pt", "Y", "Si", "Si", "Si", "Si", "Si", "Si", "Si", "Si", "Si", "Si", "Si", "Si", "Si", "Si", "Si", "Si", "Si", "Si", "Si", "Si", "Si", "Si", "Si", "Si", "Si", "Si", "Si", "Si", "Si", "Si", "Si", "Si", "Si", "Si", "Si", "Si", "Si", "Si", "Si", "Si", "Si", "Si", "Si", "Si", "Si", "Si", "Si", "Si", "Si", "Si", "Si", "Si", "Si", "Si", "Si", "Si", "Si", "Si", "Si", "Si", "Si", "Si", "Si", "Si", "Si", "Pt", "Pt", "Si", "Si", "Pt", "Pt", "Si", "Si", "Y", "Y", "Pt", "Pt", "Pt", "Pt", "Y", "Y", "Pt", "Pt", "Pt", "Pt", "Y", "Y", "Pt", "Pt", "Pt", "Pt", "Y", "Y", "Pt", "Pt", "Pt", "Pt"], "cartesian_positions_angstrom": [[6.337, 4.733, -15.667], [2.809, 0.737, -15.597], [7.543, 7.453, -14.706], [3.67, 3.717, -14.698], [5.548, 1.738, -14.64], [1.972, 5.654, -14.268], [0.56, 2.502, -13.759], [4.904, 6.822, -13.001], [7.673, 5.761, -13.022], [1.828, 7.619, -12.89], [5.22, 3.459, -12.943], [3.34, 1.746, -12.714], [5.883, 1.553, -11.523], [7.151, 4.037, -11.545], [2.485, 4.348, -11.631], [7.684, 7.686, -11.42], [3.757, 1.091, -10.388], [3.875, 6.384, -10.156], [0.054, 2.195, -10.126], [0.006, 5.817, -10.051], [2.023, 1.854, -8.911], [5.711, 1.87, -8.906], [1.996, 5.799, -8.799], [5.727, 5.825, -8.798], [5.705, 3.828, -7.552], [1.982, 3.808, -7.528], [5.796, 0.026, -7.441], [1.907, 0.016, -7.439], [3.851, 3.839, -6.115], [3.854, 0.01, -6.114], [-0.01, 3.83, -6.191], [-0.0, 0.011, -6.083], [3.846, 5.77, -4.76], [3.846, 1.923, -4.76], [0.0, 5.77, -4.76], [0.0, 1.923, -4.76], [5.77, 1.923, -3.4], [5.77, 5.77, -3.4], [1.923, 1.923, -3.4], [1.923, 5.77, -3.4], [5.77, 3.846, -2.04], [5.77, 7.693, -2.04], [1.923, 3.846, -2.04], [1.923, 7.693, -2.04], [0.0, 0.0, -0.68], [0.0, 3.846, -0.68], [3.846, 0.0, -0.68], [3.846, 3.846, -0.68], [0.0, 1.923, 0.68], [0.0, 5.77, 0.68], [3.846, 1.923, 0.68], [3.846, 5.77, 0.68], [1.923, 5.77, 2.04], [1.923, 1.923, 2.04], [5.77, 5.77, 2.04], [5.77, 1.923, 2.04], [1.923, 7.693, 3.4], [1.923, 3.846, 3.4], [5.77, 7.693, 3.4], [5.77, 3.846, 3.4], [3.846, 3.846, 4.76], [3.846, 0.0, 4.76], [0.0, 3.846, 4.76], [0.0, 0.0, 4.76], [3.857, 5.764, 6.082], [3.823, 1.926, 6.159], [7.712, 5.778, 6.091], [7.693, 1.914, 6.163], [5.78, 5.82, 7.418], [1.945, 5.743, 7.436], [5.752, 1.909, 7.527], [1.911, 1.924, 7.587], [5.788, 3.898, 8.77], [1.925, 7.622, 8.87], [5.676, 7.654, 8.883], [1.866, 3.909, 8.909], [7.606, 6.967, 9.96], [3.834, 4.543, 10.012], [0.022, 4.606, 10.228], [3.857, 6.99, 10.272], [5.708, 3.446, 11.156], [1.639, 0.092, 11.374], [0.05, 1.795, 11.831], [4.427, 5.093, 12.418], [0.362, 4.066, 12.59], [4.148, 7.523, 12.621], [2.047, 5.704, 12.779], [5.584, 1.665, 12.786], [2.777, 2.583, 13.052], [6.946, 6.756, 13.154], [5.54, 3.712, 14.167], [1.849, 7.606, 14.343], [7.569, 1.825, 14.361], [3.622, 5.597, 14.71], [0.886, 4.595, 15.435], [4.691, 0.708, 15.48], [3.865, 3.537, 16.382], [7.562, 7.516, 16.216], [5.761, 5.476, 16.382], [1.792, 1.765, 16.3], [6.618, 2.679, 17.257], [2.748, 6.544, 17.346], [7.711, 5.662, 18.228], [3.686, 1.634, 18.262], [1.85, 3.635, 18.207], [5.75, 7.544, 18.244], [0.85, 0.769, 19.157], [4.764, 4.601, 19.181], [7.534, 3.637, 20.047], [3.818, 7.404, 20.113], [1.887, 5.471, 20.164], [5.564, 1.783, 20.244]]}, "structure_relaxed_in_r2scan": {"lattice_angstrom": [[7.693, 0.0, 0.0], [0.0, 7.693, 0.0], [-3.665, -2.043, 36.664]], "species": ["Y", "Y", "Pt", "Pt", "Pt", "Pt", "Y", "Y", "Si", "Si", "Si", "Pt", "Pt", "Pt", "Y", "Si", "Si", "Si", "Si", "Si", "Si", "Si", "Si", "Si", "Si", "Si", "Si", "Si", "Si", "Si", "Si", "Si", "Si", "Si", "Si", "Si", "Si", "Si", "Si", "Si", "Si", "Si", "Si", "Si", "Si", "Si", "Si", "Si", "Si", "Si", "Si", "Si", "Si", "Si", "Si", "Si", "Si", "Si", "Si", "Si", "Si", "Si", "Si", "Si", "Si", "Si", "Si", "Si", "Si", "Si", "Si", "Si", "Si", "Si", "Si", "Si", "Si", "Si", "Si", "Si", "Pt", "Pt", "Si", "Si", "Pt", "Pt", "Si", "Si", "Y", "Y", "Pt", "Pt", "Pt", "Pt", "Y", "Y", "Pt", "Pt", "Pt", "Pt", "Y", "Y", "Pt", "Pt", "Pt", "Pt", "Y", "Y", "Pt", "Pt", "Pt", "Pt"], "cartesian_positions_angstrom": [[6.372, 4.775, -15.671], [2.782, 0.746, -15.62], [7.553, 7.463, -14.752], [3.692, 3.785, -14.639], [5.547, 1.763, -14.676], [1.927, 5.653, -14.325], [0.577, 2.524, -13.798], [4.873, 6.807, -13.029], [7.653, 5.761, -13.05], [1.811, 7.616, -12.932], [5.251, 3.442, -12.932], [3.349, 1.725, -12.73], [5.905, 1.537, -11.526], [7.182, 4.033, -11.532], [2.507, 4.339, -11.633], [7.67, 7.666, -11.468], [3.778, 1.1, -10.393], [3.883, 6.398, -10.156], [0.023, 2.211, -10.087], [0.013, 5.823, -10.064], [2.021, 1.837, -8.93], [5.69, 1.866, -8.901], [2.002, 5.792, -8.807], [5.729, 5.816, -8.798], [5.7, 3.822, -7.548], [1.971, 3.798, -7.534], [5.797, 0.024, -7.442], [1.905, 0.008, -7.443], [3.847, 3.839, -6.114], [3.855, 0.005, -6.115], [-0.017, 3.832, -6.191], [0.0, 0.007, -6.085], [3.846, 5.77, -4.76], [3.846, 1.923, -4.76], [0.0, 5.77, -4.76], [0.0, 1.923, -4.76], [5.77, 1.923, -3.4], [5.77, 5.77, -3.4], [1.923, 1.923, -3.4], [1.923, 5.77, -3.4], [5.77, 3.846, -2.04], [5.77, 7.693, -2.04], [1.923, 3.846, -2.04], [1.923, 7.693, -2.04], [0.0, 0.0, -0.68], [0.0, 3.846, -0.68], [3.846, 0.0, -0.68], [3.846, 3.846, -0.68], [0.0, 1.923, 0.68], [0.0, 5.77, 0.68], [3.846, 1.923, 0.68], [3.846, 5.77, 0.68], [1.923, 5.77, 2.04], [1.923, 1.923, 2.04], [5.77, 5.77, 2.04], [5.77, 1.923, 2.04], [1.923, 7.693, 3.4], [1.923, 3.846, 3.4], [5.77, 7.693, 3.4], [5.77, 3.846, 3.4], [3.846, 3.846, 4.76], [3.846, 0.0, 4.76], [0.0, 3.846, 4.76], [0.0, 0.0, 4.76], [3.855, 5.763, 6.091], [3.82, 1.93, 6.162], [7.709, 5.775, 6.096], [7.692, 1.917, 6.159], [5.782, 5.798, 7.426], [1.942, 5.749, 7.443], [5.754, 1.905, 7.527], [1.903, 1.943, 7.588], [5.784, 3.88, 8.793], [1.932, 7.64, 8.858], [5.678, 7.651, 8.874], [1.857, 3.922, 8.93], [7.624, 6.956, 9.916], [3.831, 4.576, 10.013], [-0.007, 4.616, 10.238], [3.856, 6.991, 10.263], [5.701, 3.48, 11.203], [1.625, 0.078, 11.361], [0.085, 1.808, 11.844], [4.434, 5.126, 12.412], [0.378, 4.09, 12.632], [4.172, 7.557, 12.616], [2.062, 5.731, 12.759], [5.625, 1.677, 12.794], [2.799, 2.587, 12.994], [6.945, 6.739, 13.16], [5.51, 3.673, 14.197], [1.832, 7.62, 14.318], [7.595, 1.841, 14.374], [3.632, 5.614, 14.684], [0.928, 4.572, 15.454], [4.706, 0.727, 15.471], [3.849, 3.561, 16.392], [7.576, 7.514, 16.218], [5.741, 5.482, 16.376], [1.808, 1.719, 16.322], [6.645, 2.666, 17.252], [2.733, 6.582, 17.314], [7.708, 5.657, 18.21], [3.708, 1.65, 18.276], [1.835, 3.602, 18.21], [5.76, 7.54, 18.24], [0.873, 0.757, 19.22], [4.75, 4.585, 19.144], [7.526, 3.634, 20.06], [3.811, 7.392, 20.093], [1.883, 5.471, 20.138], [5.597, 1.742, 20.246]]}}, {"contact_face": "(111)", "contact_strains_percent": [0.6, -3.2], "area_angstrom2": 74.0, "formula": "Pt38Si83Y19", "electron_barrier_eV": 0.49, "hole_barrier_eV": 0.63, "interface_energy_J_per_m2": 0.26, "rough_electron_barriers_at_the_semiconductors_upper_and_lower_faces_from_the_field_in_its_middle_eV": [0.63, 0.35], "depth_of_the_deepest_atom_whose_bonding_differs_from_the_bulks_angstrom": 5.4, "k_mesh": [6, 2, 1], "largest_force_eV_per_angstrom": 0.165, "relaxation_settled": true, "thickest_mixed_layer_angstrom": 2.5, "contact_atoms": 57, "contact_atoms_over_3.6_angstrom_from_the_semiconductors": 27, "structure_from_the_learned_potential": {"lattice_angstrom": [[3.846, 3.846, 0.0], [-11.539, 7.693, 0.0], [-0.371, 0.738, 36.471]], "species": ["Y", "Y", "Y", "Pt", "Pt", "Pt", "Y", "Y", "Y", "Pt", "Si", "Si", "Si", "Pt", "Pt", "Si", "Pt", "Pt", "Si", "Y", "Si", "Si", "Si", "Si", "Pt", "Si", "Si", "Si", "Si", "Si", "Si", "Si", "Si", "Si", "Si", "Si", "Si", "Si", "Si", "Si", "Si", "Si", "Si", "Si", "Si", "Si", "Si", "Si", "Si", "Si", "Si", "Si", "Si", "Si", "Si", "Si", "Si", "Si", "Si", "Si", "Si", "Si", "Si", "Si", "Si", "Si", "Si", "Si", "Si", "Si", "Si", "Si", "Si", "Si", "Si", "Si", "Si", "Si", "Si", "Si", "Si", "Si", "Si", "Si", "Si", "Si", "Si", "Si", "Si", "Si", "Si", "Si", "Si", "Si", "Si", "Si", "Y", "Pt", "Pt", "Si", "Pt", "Si", "Pt", "Pt", "Si", "Y", "Y", "Pt", "Pt", "Pt", "Y", "Y", "Y", "Pt", "Pt", "Pt", "Pt", "Pt", "Pt", "Pt", "Pt", "Pt", "Y", "Y", "Y", "Pt", "Pt", "Pt", "Y", "Y", "Y", "Pt", "Pt", "Pt", "Pt", "Pt", "Pt", "Pt", "Pt", "Pt"], "cartesian_positions_angstrom": [[-6.965, 5.239, -13.85], [-1.836, 3.704, -13.842], [-8.298, 10.238, -13.779], [0.152, 1.502, -13.224], [-6.188, 8.177, -13.042], [-0.845, 7.013, -13.089], [-3.94, 6.074, -12.736], [0.906, 4.539, -12.198], [-9.008, 7.272, -12.283], [1.699, 2.015, -11.051], [3.746, 4.101, -11.122], [-5.869, 4.111, -11.144], [-3.235, 3.538, -11.107], [-1.723, 5.326, -11.067], [-4.303, 8.623, -10.885], [-6.226, 6.946, -10.953], [-1.081, 2.439, -10.835], [-7.13, 9.479, -10.592], [-0.824, 6.662, -9.261], [-3.912, 5.795, -9.115], [-8.971, 9.507, -8.916], [-2.041, 1.83, -8.802], [-6.874, 5.844, -8.878], [-5.525, 9.552, -8.8], [-0.279, 4.438, -8.74], [2.035, 3.69, -7.588], [-2.014, 7.841, -7.587], [-9.53, 7.678, -7.526], [-5.862, 7.671, -7.466], [-2.067, 3.628, -7.349], [3.906, 3.86, -6.145], [-3.914, 7.65, -6.142], [-7.714, 7.694, -6.064], [0.021, 3.844, -6.185], [-3.987, 3.884, -6.094], [0.0, 1.923, -4.76], [-7.693, 5.77, -4.76], [-7.693, 9.616, -4.76], [0.0, 5.77, -4.76], [-3.846, 5.77, -4.76], [-5.77, 9.616, -3.4], [-1.923, 5.77, -3.4], [-5.77, 5.77, -3.4], [1.923, 1.923, -3.4], [-1.923, 1.923, -3.4], [-9.616, 7.693, -2.04], [-1.923, 7.693, -2.04], [-5.77, 7.693, -2.04], [1.923, 3.846, -2.04], [-1.923, 3.846, -2.04], [-3.846, 7.693, -0.68], [0.0, 3.846, -0.68], [-3.846, 3.846, -0.68], [-7.693, 7.693, -0.68], [3.846, 3.846, -0.68], [-7.693, 5.77, 0.68], [0.0, 5.77, 0.68], [-3.846, 5.77, 0.68], [-7.693, 9.616, 0.68], [0.0, 1.923, 0.68], [-1.923, 5.77, 2.04], [1.923, 1.923, 2.04], [-1.923, 1.923, 2.04], [-5.77, 5.77, 2.04], [-5.77, 9.616, 2.04], [-1.923, 7.693, 3.4], [1.923, 3.846, 3.4], [-1.923, 3.846, 3.4], [-5.77, 7.693, 3.4], [-9.616, 7.693, 3.4], [0.0, 3.846, 4.76], [-7.693, 7.693, 4.76], [3.846, 3.846, 4.76], [-3.846, 3.846, 4.76], [-3.846, 7.693, 4.76], [0.089, 5.762, 6.108], [-7.682, 9.611, 6.175], [0.011, 1.92, 6.127], [-3.87, 5.775, 6.114], [-7.791, 5.774, 6.108], [-1.862, 5.751, 7.365], [-5.876, 5.834, 7.395], [-9.633, 9.582, 7.514], [-1.862, 1.916, 7.556], [-5.784, 9.6, 7.625], [-5.764, 3.872, 8.618], [1.958, 3.777, 8.91], [-1.838, 3.921, 8.884], [-9.644, 7.716, 8.972], [-5.865, 7.604, 8.964], [-3.995, 4.637, 9.949], [-3.714, 7.111, 9.97], [0.102, 4.141, 10.35], [-7.713, 11.253, 10.341], [-7.833, 7.857, 10.49], [-3.03, 2.532, 10.732], [-5.74, 6.574, 12.015], [-7.192, 9.58, 12.028], [-1.3, 3.304, 12.202], [-8.626, 5.744, 12.136], [-3.167, 7.828, 12.182], [-0.39, 1.028, 12.25], [-4.083, 3.968, 12.301], [1.374, 2.842, 12.33], [-2.231, 5.683, 12.533], [-9.277, 8.141, 13.706], [0.687, 5.348, 13.787], [3.249, 3.47, 14.232], [-7.399, 5.949, 14.277], [-2.373, 4.512, 14.532], [-5.475, 3.813, 14.935], [-6.236, 8.773, 14.95], [-0.092, 2.456, 15.032], [-10.931, 7.654, 16.648], [-5.821, 6.321, 16.645], [-0.714, 5.041, 16.553], [-8.948, 9.546, 16.468], [-3.897, 8.265, 16.712], [-2.637, 3.093, 16.79], [1.856, 4.387, 16.471], [-8.373, 6.989, 16.544], [-3.272, 5.668, 16.796], [-0.053, 2.429, 18.293], [-6.452, 8.927, 18.264], [-5.168, 3.72, 18.285], [-9.361, 8.06, 18.816], [-4.394, 6.824, 18.921], [0.715, 5.259, 18.83], [2.926, 3.331, 19.375], [-7.315, 5.936, 19.358], [-2.224, 4.609, 19.393], [-7.968, 8.534, 21.098], [-2.835, 7.218, 21.134], [-1.576, 2.02, 20.932], [-6.012, 10.432, 21.119], [-4.758, 5.275, 21.06], [0.339, 3.981, 21.204], [0.994, 1.424, 20.984], [-5.416, 7.86, 21.171], [-0.29, 6.533, 21.045]]}, "structure_relaxed_in_r2scan": {"lattice_angstrom": [[3.846, 3.846, 0.0], [-11.539, 7.693, 0.0], [-0.409, 0.793, 36.436]], "species": ["Y", "Y", "Y", "Pt", "Pt", "Pt", "Y", "Y", "Y", "Pt", "Si", "Si", "Si", "Pt", "Pt", "Si", "Pt", "Pt", "Si", "Y", "Si", "Si", "Si", "Si", "Pt", "Si", "Si", "Si", "Si", "Si", "Si", "Si", "Si", "Si", "Si", "Si", "Si", "Si", "Si", "Si", "Si", "Si", "Si", "Si", "Si", "Si", "Si", "Si", "Si", "Si", "Si", "Si", "Si", "Si", "Si", "Si", "Si", "Si", "Si", "Si", "Si", "Si", "Si", "Si", "Si", "Si", "Si", "Si", "Si", "Si", "Si", "Si", "Si", "Si", "Si", "Si", "Si", "Si", "Si", "Si", "Si", "Si", "Si", "Si", "Si", "Si", "Si", "Si", "Si", "Si", "Si", "Si", "Si", "Si", "Si", "Si", "Y", "Pt", "Pt", "Si", "Pt", "Si", "Pt", "Pt", "Si", "Y", "Y", "Pt", "Pt", "Pt", "Y", "Y", "Y", "Pt", "Pt", "Pt", "Pt", "Pt", "Pt", "Pt", "Pt", "Pt", "Y", "Y", "Y", "Pt", "Pt", "Pt", "Y", "Y", "Y", "Pt", "Pt", "Pt", "Pt", "Pt", "Pt", "Pt", "Pt", "Pt"], "cartesian_positions_angstrom": [[-6.93, 5.186, -13.856], [-1.804, 3.709, -13.824], [-8.266, 10.181, -13.756], [0.187, 1.438, -13.222], [-6.163, 8.153, -13.019], [-0.813, 6.945, -13.09], [-3.926, 6.048, -12.7], [0.983, 4.492, -12.226], [-8.993, 7.208, -12.292], [1.762, 1.961, -11.071], [3.8, 4.077, -11.114], [-5.829, 4.002, -11.152], [-3.2, 3.479, -11.127], [-1.649, 5.245, -11.042], [-4.22, 8.573, -10.814], [-6.179, 7.016, -10.897], [-1.03, 2.398, -10.837], [-7.092, 9.416, -10.557], [-0.768, 6.648, -9.256], [-3.845, 5.769, -9.042], [-8.939, 9.496, -8.912], [-2.029, 1.811, -8.818], [-6.837, 5.866, -8.864], [-5.524, 9.559, -8.766], [-0.261, 4.423, -8.669], [2.035, 3.669, -7.604], [-2.004, 7.848, -7.588], [-9.551, 7.694, -7.519], [-5.873, 7.677, -7.45], [-2.1, 3.61, -7.377], [3.887, 3.866, -6.14], [-3.914, 7.642, -6.142], [-7.729, 7.7, -6.061], [0.0, 3.849, -6.187], [-3.984, 3.882, -6.083], [0.0, 1.923, -4.76], [-7.693, 5.77, -4.76], [-7.693, 9.616, -4.76], [0.0, 5.77, -4.76], [-3.846, 5.77, -4.76], [-5.77, 9.616, -3.4], [-1.923, 5.77, -3.4], [-5.77, 5.77, -3.4], [1.923, 1.923, -3.4], [-1.923, 1.923, -3.4], [-9.616, 7.693, -2.04], [-1.923, 7.693, -2.04], [-5.77, 7.693, -2.04], [1.923, 3.846, -2.04], [-1.923, 3.846, -2.04], [-3.846, 7.693, -0.68], [0.0, 3.846, -0.68], [-3.846, 3.846, -0.68], [-7.693, 7.693, -0.68], [3.846, 3.846, -0.68], [-7.693, 5.77, 0.68], [0.0, 5.77, 0.68], [-3.846, 5.77, 0.68], [-7.693, 9.616, 0.68], [0.0, 1.923, 0.68], [-1.923, 5.77, 2.04], [1.923, 1.923, 2.04], [-1.923, 1.923, 2.04], [-5.77, 5.77, 2.04], [-5.77, 9.616, 2.04], [-1.923, 7.693, 3.4], [1.923, 3.846, 3.4], [-1.923, 3.846, 3.4], [-5.77, 7.693, 3.4], [-9.616, 7.693, 3.4], [0.0, 3.846, 4.76], [-7.693, 7.693, 4.76], [3.846, 3.846, 4.76], [-3.846, 3.846, 4.76], [-3.846, 7.693, 4.76], [0.1, 5.763, 6.1], [-7.678, 9.612, 6.168], [0.008, 1.921, 6.135], [-3.862, 5.776, 6.107], [-7.78, 5.774, 6.104], [-1.85, 5.758, 7.344], [-5.857, 5.832, 7.392], [-9.624, 9.58, 7.505], [-1.87, 1.899, 7.572], [-5.774, 9.603, 7.609], [-5.745, 3.864, 8.607], [1.973, 3.759, 8.923], [-1.848, 3.938, 8.849], [-9.615, 7.714, 8.957], [-5.846, 7.608, 8.951], [-3.953, 4.636, 9.924], [-3.701, 7.118, 9.963], [0.07, 4.084, 10.322], [-7.666, 11.224, 10.321], [-7.806, 7.814, 10.467], [-3.159, 2.461, 10.79], [-5.711, 6.592, 12.018], [-7.138, 9.518, 11.996], [-1.345, 3.182, 12.14], [-8.602, 5.77, 12.095], [-3.14, 7.856, 12.186], [-0.57, 0.893, 12.22], [-4.069, 4.006, 12.311], [1.343, 2.998, 12.321], [-2.277, 5.688, 12.554], [-9.314, 8.174, 13.622], [0.611, 5.345, 13.832], [3.241, 3.401, 14.237], [-7.403, 5.942, 14.26], [-2.322, 4.486, 14.511], [-5.463, 3.844, 14.921], [-6.254, 8.787, 14.903], [-0.118, 2.398, 14.992], [-10.944, 7.61, 16.639], [-5.823, 6.319, 16.623], [-0.729, 4.96, 16.573], [-8.995, 9.527, 16.44], [-3.906, 8.26, 16.679], [-2.706, 3.072, 16.753], [1.854, 4.378, 16.467], [-8.371, 6.991, 16.514], [-3.262, 5.668, 16.778], [-0.069, 2.426, 18.276], [-6.483, 8.921, 18.22], [-5.178, 3.7, 18.272], [-9.379, 8.047, 18.796], [-4.397, 6.831, 18.896], [0.699, 5.242, 18.825], [2.924, 3.331, 19.365], [-7.342, 5.913, 19.315], [-2.233, 4.601, 19.385], [-7.943, 8.526, 21.046], [-2.843, 7.107, 21.138], [-1.556, 2.019, 20.903], [-6.012, 10.442, 21.098], [-4.866, 5.263, 21.001], [0.329, 4.01, 21.23], [1.019, 1.45, 20.968], [-5.39, 7.878, 21.171], [-0.249, 6.572, 21.019]]}}], "notes_on_the_results": {"notes": ["in all of its cells the two crystals have mixed, so the interface isn't abrupt: the barrier there is that of the mixed layer found, and not of the contact's own crystal and face, and the interface energy includes the heat of that reaction, as far as this thin cell and short search let it go", "the search could add or remove atoms at the chemical potentials given, as if from a reservoir, and the interface energy includes what that gained; had the two crystals been their only source, with pure elements left over, the same cells would give 0.17 J/m², or less if those elements reacted in turn"]}, "run_times": ["structure search with the learned potential PET-MAD, 2 runs (112 to 140 atoms): 565 to 592 s each on 16 vCPUs (AMD EPYC).", "r²SCAN relaxation in our DFT code, 2 runs (112 to 140 atoms): 67 to 402 s each on 16 vCPUs (AMD EPYC, Intel Xeon).", "r²SCAN single point in our DFT code (112 atoms): 328 s on 16 vCPUs (AMD EPYC).", "r²SCAN single point in our DFT code (140 atoms): 98 s on 16 vCPUs (AMD EPYC)."]}